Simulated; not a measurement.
{"formula": "AgHg2BS4", "space_group": "Pmn2_1", "property": "point defect", "of": {"defect": "Pm on Hg's site"}, "method": {"name": "r²SCAN supercell at one k-point, searched from several starting structures in PBEsol, corrected for its size, and set against HSE06's band edges, with the 4f electrons of Pm held in the core, as many as Pm³⁺ has", "program": "VASP 6.6.1, with our DFT code for the band edges and the permittivity, and pydefect 0.10.1 for the correction", "known_error": "This sort of defect wasn't checked systematically, but donors' levels deeper than 0.1 eV were 0.4 eV from measured ones on average, and anion vacancies' 0.6 eV; any level at which the 4f shell of Pm gains or loses an electron is missing, and so is any charge that needs one; formation energies were 0.5 eV off for Schottky and Frenkel pairs, nearly all in halides, and a like calculation of neutral oxygen vacancies was 0.8 eV off."}, "notes": ["Charges from +1 to −1 were calculated, in a supercell of 64 atoms whose images lie 12.1 Å apart. There, at one mean-value k-point, away from Γ, VASP relaxed twelve defect structures with PBEsol, and then, with r²SCAN, the best at each charge that the defect held. A relaxation stops, often at its first step in the second functional, once it is predicted to gain under 4 meV more in the first or 8 meV in the second, and that gain is counted. One that runs out of steps may have up to 50 meV left. The size correction (after Kumagai and Oba) uses a static permittivity of 14 to 23 by axis.", "The band edges are HSE06's, by our DFT code, 1.6 eV apart. Aligned by the mean electrostatic potential, HSE06's valence-band top lies 0.43 eV below r²SCAN's, and its conduction-band bottom 0.23 eV above r²SCAN's, whose gap is 0.98 eV with the supercell's settings. These values leave out spin–orbit coupling, which narrows the ground state's gap by 0.02 eV. Unless it is said below, a deep level stays put while those edges move, so its depth changes by that edge's shift.", "Only the nearest neighbours are listed, so longer bonds may be left out.", "The remaining notes are on the crystal's structure and ground state.", "r²SCAN puts Cu's and Ag's filled d levels too high, so such a compound's gap is typically 0.6 to 1.1 eV too narrow, and can close."], "caution": "Some of these results are doubtful; see the notes after them.", "values": {"stable_charges": null, "transition_levels": null, "formation_energy_with_fermi_level_at_valence_band_top_eV": null, "formation_energy_with_fermi_level_in_mid_gap_eV": null}, "structure": {"cell": {"a": 7.796, "b": 6.621, "c": 6.456}, "sites": [["Ag", "2a", 0, 0.148, 0], ["Hg", "4b", 0.2432, 0.2992, 0.4694], ["B", "2a", 0, 0.8108, 0.4944], ["S", "2a", 0, 0.0816, 0.6084], ["S", "2a", 0, 0.8099, 0.1947], ["S", "4b", 0.2088, 0.6784, 0.5848]], "relaxed_in": "r²SCAN", "starting_structure": "a calculated one from the Alexandria database"}, "ground_state": {"method": "r²SCAN", "program": "our DFT code", "energy_above_hull_meV_per_atom": 29, "magnetic_order": "none"}, "notes_on_the_results": {"notes": ["The defect's levels aren't settled, since at a charge of −1 the whole cell rearranged. Started from the same rearrangement, the perfect supercell gains nothing that matters in PBEsol, so the rearrangement is the defect's own, and reaches too far for this cell.", "The study goes on without counting those runs of the defect, so none of the numbers below is settled. As the Fermi level rises through the gap, the defect's charge goes from +1 to 0. (+1/0) is shallow: no deeper state of its electron was found, and a hydrogen-like model with a calculated band mass of 0.16 free-electron masses binds it by under 0.01 eV.", "At a charge of +1, it has 4 S at 2.68 to 2.73 Å, where Hg had 4 S at 2.52 to 2.63 Å.", "Formation energy, not settled: 0.89 eV with the Fermi level in mid-gap (0.07 eV at the valence-band top and 1.71 eV at the conduction-band bottom), under the conditions of growth that favour the defect most, with chemical potentials, counted from the elements at 0 K, of −5.43 eV for Pm and −0.08 eV for Hg, in equilibrium with elemental Ag, solid HgS from the Materials Project, solid AgBS₂ (structure by analogy) and solid PmBS₃ (structure by analogy). These energies put the crystal 29 meV per atom above its competing phases of other formulas, which is within the functional's error, so it is taken as level with them, which narrows the chemical potentials' range or fixes them.", "At a charge of −1 at least one starting structure didn't settle, or rearranged the whole cell, and is left out. The 4f electrons of Pm are held in the core, so any band edge, level or trapping that they would bring is left out.", "These further numbers aren't settled. Another state at a charge of −1 isn't counted, since the whole cell rearranged. If it is counted, then by r²SCAN's own states, at +1, 0 and −1, (+1/−1) lies 0.01 eV below the conduction-band bottom."]}, "run_times": {"this_property": ["Our DFT code, r²SCAN single point (16 atoms, 36 k-points): 16 s on 4 vCPUs (Intel Xeon 6975P-C).", "Our DFT code, HSE06 single point with band energies (16 atoms, 54 k-points, bands at 2 k-points): 3.2 min on 16 vCPUs (AMD EPYC).", "Our DFT code, r²SCAN single point with band energies (16 atoms, 64 k-points, bands at 4 k-points): 21 s on 4 vCPUs (AMD EPYC).", "Our DFT code, r²SCAN DFPT Γ-point phonons, permittivity and Born charges with their ground state (16 atoms, 72 k-points, 294-point k-mesh for the density and further k-points of its own for the field's response): 2.9 min on 16 vCPUs (AMD EPYC).", "Our DFT code, r²SCAN DFPT Γ-point phonons with their ground state (16 atoms, 256 k-points): 3.3 min on 16 vCPUs (AMD EPYC).", "pydefect, finite-size charge corrections, 14 runs: 2 to 3 s each on 4 vCPUs (AMD EPYC), summing to 40 s.", "Its runs, timed or not, include those on the perfect crystal, and any on an element, but not those behind its hull of competing phases."]}}